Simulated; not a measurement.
{"formula": "NaTl2In3Br6", "space_group": "C2/m", "property": "orbital make-up of the electronic states", "method": {"name": "r²SCAN+rVV10, with Löwdin's projections of the states", "program": "our DFT code", "known_error": "In our tests on 61 crystals, our DFT code and VASP agreed within 0.05 eV on a centre and 1 point on a share nine times in ten, but another choice of orbitals often changes a share by 10 to 60% of itself, and typically moves a centre by 0.1 eV, or by 0.3 for an early metal's d and 0.7 for a metal's p."}, "notes": ["Our DFT code projects the states on free atoms' orbitals, made orthogonal by Löwdin's method, and our own script averages over energy, so counts and shares are approximate.", "A shell's centre is the mean energy of the middle 80% of its filled states, over all its element's atoms, and its marks are the means around their 10% and 90% points. Its count includes its share of the bonds, so a formally empty shell has one too.", "Energies are from the valence-band top, and states are counted down to −17 eV. A shell may have gaps between its marks, so its centre is a mean and needn't be a level. Weight in a distant band can pull a mark far out, and the centre too.", "The shares of the highest filled and the lowest empty state are means over any states that are degenerate with them. Those within 0.3 eV can differ, since a flatter band nearby can outweigh that state.", "The rest of the states lies in shells that aren't named, such as most elements' outer s, or in no orbital, as between the atoms. Most metals' empty p shells aren't projected on, so their neighbours' counts and shares take in part of that weight.", "These states are calculated without spin–orbit coupling, which would split Br 4p, In 5p and Tl 6p.", "The remaining notes are on the crystal's structure and ground state.", "Without spin–orbit coupling, the gap in r²SCAN+rVV10 of a halide of Tl or Pb is typically about 10% too narrow.", "With spin–orbit coupling a gap in r²SCAN+rVV10 is usually too narrow, so it needn't be nearer the real one than the gap without."], "values": {"filled_shells": {"Tl 6s": {"electrons_per_atom": 1.9, "centre_eV": -4.24, "lower_mark_eV": -5.5, "upper_mark_eV": -1.1}, "Tl 6p": {"electrons_per_atom": 0.9, "centre_eV": null, "lower_mark_eV": null, "upper_mark_eV": -1.2}, "In 5s": {"electrons_per_atom": 1.9, "centre_eV": -2.54, "lower_mark_eV": -4.6, "upper_mark_eV": -0.3}, "In 5p": {"electrons_per_atom": 0.9, "centre_eV": null, "lower_mark_eV": null, "upper_mark_eV": -1.7}, "Br 4p": {"electrons_per_atom": 5.4, "centre_eV": -2.47, "lower_mark_eV": -4.1, "upper_mark_eV": -1.0}}, "shares_within_0.3_eV_of_the_valence_band_top_percent": {"Br 4p": 50, "In 5s": 38, "Tl 6s": 5, "In 5p": 3, "Tl 6p": 2, "the rest": 2}, "shares_within_0.3_eV_of_the_conduction_band_bottom_percent": {"In 5p": 47, "Tl 6p": 34, "Br 4p": 5, "In 5s": 2, "Tl 6s": 1, "the rest": 12}, "shares_of_the_highest_filled_state_percent": {"Br 4p": 47, "In 5s": 37, "Tl 6s": 11, "In 5p": 3, "the rest": 2}, "shares_of_the_lowest_empty_state_percent": {"In 5p": 49, "Tl 6p": 34, "Br 4p": 3, "In 5s": 2, "the rest": 12}}, "structure": {"cell": {"a": 8.127, "b": 13.07, "c": 7.894, "beta": 107.17}, "sites": [["Na", "2a", 0, 0, 0], ["Tl", "4g", 0, 0.3406, 0], ["In", "2d", 0, 0.5, 0.5], ["In", "4h", 0, 0.1777, 0.5], ["Br", "4i", 0.2132, 0, 0.7282], ["Br", "8j", 0.2207, 0.1533, 0.2231]], "relaxed_in": "r²SCAN+rVV10", "starting_structure": "a calculated one from the Alexandria database"}, "ground_state": {"method": "r²SCAN+rVV10", "program": "our DFT code", "energy_above_hull_meV_per_atom": 53, "magnetic_order": "none"}, "notes_on_the_results": {"notes": ["Part of Tl 6p lies far down, among the s bands, which pull its lower mark down to −14.7 eV, and can pull its centre too, which comes out at −4.47 eV, so neither is given as a value.", "Part of In 5p lies far down, among the s bands, which pull its lower mark down to −14.7 eV, and can pull its centre too, which comes out at −4.33 eV, so neither is given as a value."]}, "run_times": {"this_property": ["Our DFT code, r²SCAN+rVV10 single point with density of states (12 atoms, 4×4×4 k-mesh, 648-point k-mesh for the density of states): 54 s on 16 vCPUs (Intel Xeon)."]}}